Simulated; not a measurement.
{"formula": "Sb2O3", "space_group": "Pccn", "property": "point defect", "of": {"defect": "Al on Sb's site"}, "method": {"name": "HSE06 supercell at one k-point, with the atoms held where r²SCAN left them after a search in PBEsol, and corrected for its size", "program": "VASP 6.6.1, with our DFT code for the band gap and the permittivities, and pydefect 0.10.1 for the correction"}, "notes": ["VASP then ran HSE06 on four of the defect's structures and on the perfect cell, with the atoms held. Those are the states that were stable in r²SCAN or might become so, and the hybrid hasn't tested any other charge. The valence-band top is the perfect cell's highest level, moved by r²SCAN's step from its k-point to the true top, and the gap of 3.2 eV is HSE06's by our DFT code. These values leave out spin–orbit coupling, which hardly changes the ground state's gap.", "Only the nearest neighbours are listed, so longer bonds may be left out.", "The remaining notes are on the crystal's structure and ground state.", "The gap in r²SCAN is typically 20 to 30% too narrow, by our tests."], "caution": "Some of these results are doubtful; see the notes after them.", "structure": {"cell": {"a": 5.029, "b": 12.519, "c": 5.438}, "sites": [["Sb", "8e", 0.0465, 0.1274, 0.1786], ["O", "4c", 0.25, 0.25, 0.0247], ["O", "8e", 0.152, 0.0592, 0.8567]], "relaxed_in": "r²SCAN", "starting_structure": "a measured one from the Crystallography Open Database"}, "values": {"host_band_gap_eV": 3.19, "stable_charges": [0, -2], "further_charges_may_be_stable": true, "transition_levels": [{"charges": "0/-2", "above_valence_band_eV": 2.76, "below_conduction_band_eV": 0.44}]}, "ground_state": {"method": "r²SCAN", "program": "our DFT code", "energy_above_hull_meV_per_atom": 0, "magnetic_order": "none"}, "notes_on_the_results": {"notes": ["Charges from 0 to −2 were calculated, in a supercell of 80 atoms whose images lie 10.9 Å apart. There, at one mean-value k-point, away from Γ, VASP relaxed eight defect structures with PBEsol, and then, with r²SCAN, the best at each charge that the defect held. A relaxation stops, often at its first step in the second functional, once it is predicted to gain under 4 meV more in the first or 8 meV in the second, and that gain is counted. One that runs out of steps may have up to 50 meV left. The size correction (after Kumagai and Oba) uses a static permittivity taken as 13 to over 200 by axis. In our DFT code's perturbation theory with r²SCAN a polar vibration is too near zero in frequency to fix the permittivity, and that vibration is taken as real and very soft.", "As the Fermi level rises through the gap, the defect's charge goes from 0 to −2. (0/−2) lies 2.76 eV above the valence-band top and 0.44 eV below the conduction-band bottom. It takes more than one electron at once (negative U), and there the charge −1 lies 0.54 eV higher. No positive state was found to be stable in the gap.", "Counting from the valence-band top, the study from r²SCAN's energies, in the same gap, has (0/−2) at 2.67 eV.", "At a charge of −2, it has 4 O at 1.79 to 2.05 Å, where Sb had 3 O at 1.99 to 2.03 Å, and lies 0.3 Å off the site, and one Sb atom has moved 1.1 Å towards the defect's site. At a charge of 0, it has 4 O at 1.76 to 1.89 Å, where Sb had 3 O at 1.99 to 2.03 Å, and lies 0.7 Å off the site, and one O atom has moved 1.1 Å towards the defect's site.", "No run was made at a positive charge, since the search stops where PBEsol shows no level of the defect's own for more holes, so such a state isn't ruled out.", "HSE06 often makes so wide a gap too narrow, by a few tenths of an eV or, in the widest, by over 2 eV, so levels may lie further from one edge or both than is given, and one just inside the true gap may be missed.", "Another form of this crystal is 2 meV per atom lower, so this one may be unstable to a distortion that this supercell can't hold."], "on_the_method": {"known_error": "This sort of defect wasn't checked systematically, but donors' levels deeper than 0.1 eV were 0.3 eV from measured ones on average, and anion vacancies' 0.5 eV."}}, "run_times": {"this_property": ["Our DFT code, r²SCAN single point, 2 runs (20 atoms): 15 s (36 k-points) and 28 s (120 k-points) on 4 vCPUs (AMD EPYC).", "Our DFT code, HSE06 single point (20 atoms, 36 k-points): 77 s on 16 vCPUs (AMD EPYC).", "Our DFT code, r²SCAN single point with band energies (20 atoms, 64 k-points, bands at 4 k-points): 23 s on 4 vCPUs (AMD EPYC).", "Our DFT code, r²SCAN DFPT Γ-point phonons, permittivity and Born charges with their ground state (20 atoms, 48 k-points, further k-points of its own for the field's response): 67 s on 16 vCPUs (AMD EPYC).", "Our DFT code, r²SCAN DFPT Γ-point phonons with their ground state (20 atoms, 160 k-points): 1.9 min on 16 vCPUs (AMD EPYC).", "pydefect, finite-size charge corrections, 20 runs: 3 to 12 s each on 4 vCPUs, summing to 1.7 min.", "Its runs, timed or not, include those on the perfect crystal, and the semilocal search for the defect's structures."]}}